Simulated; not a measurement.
{"formula": "Ba6PdAu", "space_group": "R-3", "property": "Bader charges", "method": {"name": "r²SCAN, with Bader's analysis of the density", "program": "our DFT code", "known_error": "In our tests on over 100 crystals, our DFT code's and VASP's mean charges of an element differed by 0.01 e in the median, and by about 0.3 e at most, in perchlorates, where our DFT code's match a calculation with all the electrons."}, "notes": ["A Bader charge is not an oxidation state: in a salt it's usually smaller, and in an alloy it also counts how the atoms share the space.", "Our own script averages the atoms' charges, and gives any maximum of the density on a bond between two like atoms of a non-metal or metalloid to those atoms.", "The values leave out spin–orbit coupling.", "The remaining notes are on the crystal's structure and ground state.", "r²SCAN can give a metal moments that are too large, or that the real one lacks, and can choose the wrong order."], "caution": "Some of these results are doubtful; see the notes after them.", "structure": {"cell": {"a": 7.987, "c": 22.85}, "sites": [["Ba", "18f", 0.0067, 0.3269, 0.0819], ["Pd", "3a", 0, 0, 0], ["Au", "3b", 0, 0, 0.5]], "relaxed_in": "r²SCAN", "starting_structure": "a calculated one from the Open Quantum Materials Database"}, "values": {"mean_charges_e": null}, "ground_state": {"method": "r²SCAN", "program": "our DFT code", "energy_above_hull_meV_per_atom": 5, "magnetic_order": "ferromagnetic", "kind_of_order_is_decided_in_this_method": false}, "notes_on_the_results": {"notes": ["A run for this analysis departs from the ground state's: a moment differs by 0.58 μB. So one of the two isn't converged, or they are in different states. For that reason its figures, which follow, don't count as the crystal's values.", "Bader charges, in e, as each element's mean: Ba +0.63, Pd −1.93 and Au −1.88.", "The atoms' regions have mean volumes, in Å³, of: Ba 52.6, Pd 50.0 and Au 55.4.", "The remaining notes are on the crystal's structure and ground state.", "The magnetic order is undecided, since no order with opposed spins was tried."]}, "run_times": {"this_property": ["Our DFT code, r²SCAN single point with Bader charges (8 atoms, 245 k-points, spin-polarised): 95 s on 16 vCPUs (AMD EPYC)."]}}